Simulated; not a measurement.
{"formula": "YBi2O4Br", "space_group": "P4/mmm", "property": "electronic permittivity and Born charges", "method": {"name": "HSE06 perturbation theory, with the ions held, on the structure from r²SCAN", "program": "dft", "known_error": "In our tests of HSE06 on 19 crystals without moments, the electronic permittivity was typically 2% from the measured one, and at worst 35% too low."}, "notes": ["The indices and the reflectance, at normal incidence, hold well below the gap and above the vibrations, and the polarisability is by Clausius and Mossotti's relation. A single permittivity is a mean over directions, and the single index and the reflectance follow from the mean electronic permittivity. The principal indices are listed lowest first, and the birefringence is their spread.", "Tensors have x along a and y in the plane of a and b, and a Born tensor is that of the atom at its site's listed position, with a row for each direction of the field.", "The structure's stability wasn't tested in HSE06.", "The values leave out spin–orbit coupling.", "The remaining notes are on the crystal's structure and ground state.", "The gap in r²SCAN is typically 20 to 30% too narrow, by our tests.", "With spin–orbit coupling a gap in r²SCAN is usually too narrow, so it needn't be nearer the real one than the gap without."], "structure": {"cell": {"a": 3.879, "c": 9.26}, "sites": [["Y", "1a", 0, 0, 0], ["Bi", "2h", 0.5, 0.5, 0.2679], ["O", "4i", 0, 0.5, 0.1488], ["Br", "1b", 0, 0, 0.5]], "relaxed_in": "r²SCAN", "starting_structure": "a measured one from the Crystallography Open Database"}, "values": {"electronic_permittivity": 5.12, "refractive_index": 2.26, "principal_refractive_indices": [2.154, 2.315, 2.315], "birefringence": 0.161, "reflectance_below_the_gap": 0.15, "electronic_polarisability_Å3_per_formula_unit": 19.2, "electronic_permittivity_tensor": [[5.36, 0, 0], [0, 5.36, 0], [0, 0, 4.64]], "born_charges_e": [{"site": "Y", "mean": 4.13, "tensor": [[3.63, 0, 0], [0, 3.63, 0], [0, 0, 5.14]]}, {"site": "Bi", "mean": 4.33, "tensor": [[5.09, 0, 0], [0, 5.09, 0], [0, 0, 2.83]]}, {"site": "O", "mean": -2.75, "tensor": [[-3.86, 0, 0], [0, -2.13, 0], [0, 0, -2.25]]}, {"site": "Br", "mean": -1.82, "tensor": [[-1.83, 0, 0], [0, -1.83, 0], [0, 0, -1.81]]}]}, "ground_state": {"method": "r²SCAN", "program": "dft", "energy_above_hull_meV_per_atom": 0, "magnetic_order": "none"}, "run_times": {"this_property": ["HSE06 single point (8 atoms, 32 k-points): 9 s on 16 vCPUs (AMD EPYC).", "HSE06 DFPT permittivity and Born charges with their ground state (8 atoms, 32 k-points, 256-point k-mesh for the field's response in a reduced basis, 400-point k-mesh for the sum of the electric susceptibility, 18-point k-mesh for the exact exchange in that response): 5.6 min on 32 vCPUs (AMD EPYC).", "Together these used 3.0 vCPU-hours."]}}